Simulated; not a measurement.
{"formula": "V5WAl2", "space_group": "Pbam", "property": "orbital make-up of the electronic states", "method": {"name": "r²SCAN, with Löwdin's projections of the states", "program": "our DFT code", "known_error": "In our tests on 61 crystals, our DFT code and VASP agreed within 0.05 eV on a centre and 1 point on a share nine times in ten, but another choice of orbitals often changes a share by 10 to 60% of itself, and typically moves a centre by 0.1 eV, or by 0.3 for an early metal's d and 0.7 for a metal's p."}, "notes": ["Our DFT code projects the states on free atoms' orbitals, made orthogonal by Löwdin's method, and our own script averages over energy, so counts and shares are approximate.", "A shell's centre is the mean energy of the middle 80% of its filled states, over all its element's atoms, and its marks are the means around their 10% and 90% points. Its count includes its share of the bonds, so a formally empty shell has one too.", "Energies are from the Fermi level, and states are counted down to −17 eV. A shell may have gaps between its marks, so its centre is a mean and needn't be a level. Weight in a distant band can pull a mark far out, and the centre too.", "Densities of states are of both spins, and are converged to about 5%, except beside narrow peaks and in dips. Those at the Fermi level are averaged over about 0.1 eV, so beside a steep edge they take in its tail.", "The rest of the states lies in shells that aren't named, such as most elements' outer s, or in no orbital, as between the atoms. Most metals' empty p shells aren't projected on, so their neighbours' counts and shares take in part of that weight.", "These states are calculated without spin–orbit coupling, which would split W 5d.", "The remaining notes are on the crystal's structure and ground state.", "r²SCAN can give a metal moments that are too large, or that the real one lacks, and can choose the wrong order."], "caution": "The crystal's structure or ground state is in some doubt; see the notes after the results.", "structure": {"cell": {"a": 5.214, "b": 10.238, "c": 4.193}, "sites": [["V", "2a", 0, 0, 0], ["V", "4g", 0.1071, 0.2467, 0], ["V", "4h", 0.1789, 0.633, 0.5], ["W", "2c", 0, 0.5, 0], ["Al", "4h", 0.1841, 0.884, 0.5]], "relaxed_in": "r²SCAN", "starting_structure": "a calculated one from the Alexandria database"}, "values": {"filled_shells": {"V 3d": {"electrons_per_atom": 4.0, "centre_eV": -1.58, "lower_mark_eV": -3.6, "upper_mark_eV": -0.4}, "W 5d": {"electrons_per_atom": 5.1, "centre_eV": -2.36, "lower_mark_eV": -4.2, "upper_mark_eV": -1.0}, "Al 3p": {"electrons_per_atom": 2.6, "centre_eV": -2.92, "lower_mark_eV": -5.5, "upper_mark_eV": -0.9}}, "states_at_the_fermi_level_per_eV_per_atom": 0.73, "mean_states_per_eV_per_atom_in_ranges_from_the_fermi_level": {"−1.5 to 0 eV": 1.15, "−0.3 to 0 eV": 0.73, "0 to 0.3 eV": 0.7, "0 to 1.5 eV": 0.87}, "shares_at_the_fermi_level_percent": {"V 3d": 84, "W 5d": 5, "Al 3p": 3, "the rest": 8}, "states_at_the_fermi_level_per_eV_per_atom_of_its_element": {"V 3d": 0.98, "W 5d": 0.29, "Al 3p": 0.1}}, "ground_state": {"method": "r²SCAN", "program": "our DFT code", "energy_above_hull_meV_per_atom": 89, "magnetic_order": "ferromagnetic", "kind_of_order_is_decided_in_this_method": false}, "notes_on_the_results": {"notes": ["Within 1.5 eV of the Fermi level the density of states, per eV and atom and averaged over about 0.1 eV, is highest (1.50) at −1.30 eV. It stays above half of that from −2.48 to −0.33 eV, which reaches beyond those 1.5 eV. Within 1.5 eV of the Fermi level it is lowest (0.63) at +0.45 eV.", "The remaining notes are on the crystal's structure and ground state.", "The magnetic order is undecided, since the lowest states are too close to rank with confidence."]}, "run_times": {"this_property": ["Our DFT code, r²SCAN single point with density of states (16 atoms, 252 k-points, 1,456-point k-mesh for the density of states, spin-polarised): 2.8 min on 16 vCPUs (Intel Xeon)."]}}